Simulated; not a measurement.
{"step": "cyclo[C(CH3)(NCH3)N(CH3)Si]* → SiC(CH3)(NCH3)2*", "face": "Co(0001)", "about": "Part of a network of reactions for the thermal atomic layer deposition of Co on itself. The slab was cut from the crystal at rev-vdW-DF2's lattice (a = 2.478, c = 4.003 Å), and is 6.0 Å thick, with its lowest 50% of atoms held. It's a magnet in rev-vdW-DF2, with up to 1.7 μB on an atom, and the learned potentials that proposed its structures take no spin. In rev-vdW-DF2's tests of this slab with Cl, CO and an adatom, a finer k-mesh than the energies' moved an energy of adsorption by up to 0.02 eV (1.2%), a wider cell (where the site was the same) by 0.01 eV (0.7%), and more held layers by 0.02 eV (0.9%), where the percentages are of those energies' mean size. r²SCAN+rVV10 makes the clean slab a stronger magnet than rev-vdW-DF2 does (1.80 μB an atom against 1.67), and can stand apart on it: counted from CH₄ and H₂, it puts a C atom 0.67 eV higher, against at most 0.13 on the pure metals without spin.", "method": "Plane-wave PAW DFT in our DFT code. rev-vdW-DF2 made the structures and vibrations, from starts that learned potentials proposed, and r²SCAN+rVV10, optB88-vdW and RPBE are single points on those structures. optB88-vdW is close kin to rev-vdW-DF2, so their agreement shows little, and RPBE has no dispersion, so it binds large fragments too weakly. A star marks what is adsorbed. Each fragment is alone in its cell on a clean face, where a film that grows is crowded and rough. Energies are electronic, with no zero-point energy unless they say so. The slab is Co64, with its lowest 32 atoms held, in a cell of 0.85 nm² by 25 Å, with a dipole correction. Its k-mesh is 2×2 shifted for structures and 3×3 shifted for energies, which are extrapolated from a Gaussian smearing of 0.2 eV. Each energy had a search for lower electronic states. rev-vdW-DF2's also tested for a magnet, and the other methods have spin only where it found one. Wavenumbers are with the slab held still, so by the reduced mass the stretch of a bond to one of its atoms is too low, by up to about half where that atom is much the lighter. Reactants and products are each at their lowest found, and apart, from runs that aren't among those timed here. Atoms count as bonded within 1.22 times the sum of their covalent radii plus 0.1 Å, and hollows of different stacking aren't told apart.", "search": "The learned potential PET-MAD began 18 scans and 40 guesses with the bonds half made, and refined the lowest. DFT tried 1 of the lowest paths, and a lower one may exist. Moves between sites and conformers are taken to be faster than the step. One calculator jumped between all these structures, which is the likely cause of any warning on its trajectory's energy.", "known_errors": ["Against 15 barriers of small molecules on Ru, Rh, Ir and NiAl, derived from measurements (three are those of functionals that match molecular beams, one of them RPBE), the mean absolute error was 0.41 eV (46% of the mean size) in rev-vdW-DF2, 0.50 (55%) in r²SCAN+rVV10, 0.35 (39%) in optB88-vdW and 0.16 (18%) in RPBE. On average rev-vdW-DF2 put the 7 from the gas 0.56 eV (77%) too low, the 5 splittings on the surface 0.29 eV (31%) too low and the 3 recombinations 0.28 eV (22%) too high. In rev-vdW-DF2, 29 differences between them of over 0.2 eV (0.87 on average) were 58% off, and 86% had the right sign. So rev-vdW-DF2 missed our pass mark (0.2 eV and 25%, with differences under 50% off and 85% right in sign). RPBE met it. Trends between faces are barely tested. No measured case had a halogen, a precursor or a large ligand, or was on Mo or a silicide.", "A random 162 steps were searched again on PET-MAD alone, about three times as hard and from another seed. In rev-vdW-DF2 its top was over 0.1 eV lower (about 14% of a typical barrier) in 24, and that much higher in 11. Only 10 of the lower ones were converged saddles that lead to the products, and those were at most 0.5 eV lower.", "As a test of the program alone, VASP made r²SCAN+rVV10 single points on the same structures for 1099 steps of smaller fragments without spin. Its barriers differed from our DFT code's by a mean 0.004 eV (0.6% of their mean size), and by at most 0.03."], "outcome": "On the lowest proposed path DFT couldn't converge this step's saddle, so the barrier is only an estimate, which may be too high or too low. The top is no stationary point: DFT relaxed it with its reacting coordinates held where PET-MAD's path was highest, and with springs on any other bond within the adsorbate that was about to part. Its distances from the slab were held too, as a first relaxation slid away from that point or was otherwise unsound. ", "reaction_energy_eV": {"rev-vdW-DF2": 0.44, "r²SCAN+rVV10": 0.28, "optB88-vdW": 0.47, "RPBE": 0.65, "range": "0.37 eV, 80% of their mean size (0.19 eV without RPBE)", "signs": "agree"}, "in_rev-vdW-DF2": {"apart": {"cyclo[C(CH3)(NCH3)N(CH3)Si]*": "N to 2 Co; C to 1 Co; Si to 3 Co", "SiC(CH3)(NCH3)2*": "N to 2 Co (×2); Si to 3 Co"}, "at_the_top": {"bonds_to_the_slab_Å": {"H3–Co(s)": [1.81], "N5–Co(s)": [1.98, 2.01], "Si11–Co(s)": [2.14, 2.44, 2.49], "N12–Co(s)": [1.95]}, "own_bonds_Å": {"C1–N5": 1.47, "N5–C6": 1.37, "C6–C7": 1.51, "C6–Si11": 2.32, "C6–N12": 1.41, "Si11–N12": 1.86, "N12–C13": 1.47}, "bader_charge_e": -0.2, "bader_charges_e": {"C1": 0.28, "N5": -1.05, "C6": 0.69, "C7": 0.03, "Si11": 0.74, "N12": -1.36, "C13": 0.3}, "work_function_eV": {"clean": 5.21, "with_it": 3.51}, "d_band_centre_of_the_bonded_atoms_when_clean_eV": -1.39, "moment_of_the_cell_μB": {"clean": 106.89, "with_it": 105.08}, "largest_move_of_a_slab_atom_Å": 0.16, "wavenumbers_cm-1": "215i 42 95 108 136 178 190 207 237 241 257 292 317 359 368 429 495 513 608 747 924 972 1007 1036 1073 1083 1101 1129 1261 1288 1316 1346 1386 1394 1403 1419 1433 1448 1533 2646 2885 2906 2909 2953 2972 2977 3009 3044", "structure_Å": "C1 0.00 0.00 2.40; H2 -0.30 -0.63 3.25; H3 0.59 -0.72 1.77; H4 0.68 0.79 2.74; N5 -1.19 0.55 1.72; C6 -2.05 1.22 2.55; C7 -1.90 1.16 4.05; H8 -2.56 1.89 4.53; H9 -2.17 0.15 4.43; H10 -0.87 1.38 4.36; Si11 -2.77 3.29 1.81; N12 -3.31 1.52 2.00; C13 -4.51 1.15 2.76; H14 -5.37 1.66 2.29; H15 -4.66 0.06 2.70; H16 -4.46 1.47 3.81; Co(s) 0.58 -0.43 -0.02; Co(s) -1.92 -0.42 0.15; Co(s) -0.74 1.70 0.13; Co(s) -4.43 3.90 0.05; Co(s) -3.31 1.69 0.06; Co(s) -1.90 3.90 -0.05"}}, "run_times": ["a search for a fragment's poses with the learned potential PET-MAD (80 atoms): 1,295 s on 16 vCPUs (Intel Xeon).", "a search for a step's saddles with the learned potential PET-MAD (80 atoms): 1,606 s on 16 vCPUs (AMD EPYC).", "rev-vdW-DF2 search for a saddle and its ends in our DFT code, with the learned potential PET-MAD choosing the steps (80 atoms): 1,013 s on 16 vCPUs (Intel Xeon).", "rev-vdW-DF2 relaxation of a slab in our DFT code (64 atoms): 82 s on 16 vCPUs (Intel Xeon).", "rev-vdW-DF2 single point on a slab in our DFT code, with a search for lower electronic states, 3 runs (64 to 80 atoms): 125 to 431 s each on 16 vCPUs (AMD EPYC, Intel Xeon).", "r²SCAN+rVV10 single point on a slab in our DFT code, with a search for lower electronic states, 2 runs (64 to 80 atoms): 301 to 433 s each on 16 vCPUs (AMD EPYC).", "optB88-vdW single point on a slab in our DFT code, with a search for lower electronic states, 2 runs (64 to 80 atoms): 136 to 338 s each on 16 vCPUs (AMD EPYC, Intel Xeon).", "RPBE single point on a slab in our DFT code, with a search for lower electronic states, 2 runs (64 to 80 atoms): 103 to 209 s each on 16 vCPUs (AMD EPYC).", "rev-vdW-DF2 relaxation of a held top in our DFT code, with the learned potential PET-MAD choosing the steps (80 atoms): 188 s on 16 vCPUs (Intel Xeon).", "rev-vdW-DF2 force constants of an adsorbate by finite differences in our DFT code, 3 runs (80 atoms): 669 to 2,345 s each on 16 vCPUs (AMD EPYC, Intel Xeon)."]}